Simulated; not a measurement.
{"formula": "NaLi2Co(CO3)(PO4)", "space_group": "P2_1", "property": "refractive index and optical absorption", "method": {"name": "r²SCAN+U by independent particles, moved to HSE06's gap, without excitons, local fields, phonons or spin–orbit coupling", "program": "dft", "known_error": "We have no test on magnets, and in our tests on 54 other crystals with direct gaps over 1.2 eV, it missed the refractive index measured below the gap by 3% on average."}, "notes": ["In a magnet one shift for all transitions is crude, and those within an ion's own shell, which colour many such crystals, are missing.", "The onsets share the error of HSE06's gap. In our tests on 44 magnetic insulators of 3d metals, HSE06 missed the measured gap, mostly an edge of absorption, by 0.7 eV on average, and was usually too wide.", "The remaining notes are on the crystal's structure and ground state.", "In our tests on oxides, the gap in r²SCAN with a U missed measured ones by 0.5 eV on average, and was about as often too wide as too narrow.", "r²SCAN+U can choose the wrong magnetic order, or give one to a crystal that really has none."], "caution": "Some of these results are doubtful; see the notes after them.", "structure": {"cell": {"a": 5.008, "b": 6.523, "c": 8.429, "beta": 95.1}, "sites": [["Na", "2a", 0.2266, 0, 0.2649], ["Li", "2a", 0.2319, 0.4736, 0.2739], ["Li", "2a", 0.2941, 0.7485, 0.8977], ["Co", "2a", 0.2908, 0.2266, 0.661], ["C", "2a", 0.1809, 0.2396, 0.9543], ["P", "2a", 0.2294, 0.7361, 0.5909], ["O", "2a", 0.0079, 0.2164, 0.8317], ["O", "2a", 0.078, 0.2635, 0.4383], ["O", "2a", 0.0996, 0.2647, 0.0928], ["O", "2a", 0.2969, 0.5469, 0.697], ["O", "2a", 0.35, 0.9161, 0.6935], ["O", "2a", 0.3459, 0.7221, 0.4296], ["O", "2a", 0.4307, 0.2378, 0.9307]], "relaxed_in": "r²SCAN+U (U = 2.3 eV on Co)", "starting_structure": "a calculated one from the Materials Project"}, "values": {"refractive_index_at_long_wavelengths": 1.62, "electronic_permittivity": 2.62, "refractive_index_at_589_nm": 1.63, "refractive_index_at_589_nm_by_polarisation": {"along b": 1.59, "at 28° from a": 1.64, "at 22° from c": 1.67}, "birefringence_at_long_wavelengths": 0.082, "birefringence_at_589_nm": 0.086, "abbe_number": 61, "onset_of_direct_absorption_at_1_per_μm_eV": 5.74, "onset_above_band_gap_eV": 0.88, "onset_of_direct_absorption_at_10_per_μm_eV": 6.51, "direct_absorption_at_589_nm_per_μm": 0, "efficiency_of_an_ideal_solar_cell_0.5_μm_thick_by_direct_absorption_percent": 0.0}, "ground_state": {"method": "r²SCAN+U", "program": "dft", "energy_above_hull_meV_per_atom": 38, "magnetic_order": "antiferromagnetic"}, "notes_on_the_results": {"notes": ["Every transition is moved up by 1.15 eV, which makes the least direct gap 4.89 eV, as in HSE06. The band gap in HSE06 is 4.86 eV, and without phonons nothing is absorbed between the two.", "The transition across r²SCAN+U's least direct gap is forbidden or nearly so: its Kane energy 2|p|²/m is under 0.01 eV. No transition at that point up to 3.0 eV higher has a mean Kane energy of 1 eV.", "Direct absorption that is under 1 per μm, but can still matter in a thick piece, begins at the least direct gap of 4.89 eV.", "Some polarisation reaches 1 per μm at 4.89 eV, but from 5.12 to 5.73 eV none does, and only at 5.88 eV do they all. The first polarisation lies at 43° from a and the last at 30° from c, 82° apart. In between, the strongest absorption falls back to 0.00 per μm, at 5.26 eV.", "Up to 12 eV, the mean ε₂, smoothed by 0.1 eV, has peaks of 1.0 at 7.0 eV and 2.7 at 9.1 eV.", "A weaker band lies below the main absorption, and the onset at 1 per μm may be either's."]}, "run_times": {"this_property": ["HSE06 single point with band energies (52 atoms, 12 k-points, bands at 7 k-points, spin-polarised): 10 min on 16 vCPUs (Intel Xeon).", "r²SCAN+U single point with independent-particle optics (52 atoms, 72 k-points, 316 bands, k·p interpolation between the k-points, spin-polarised): 12 min on 16 vCPUs (Intel Xeon).", "r²SCAN+U single point with independent-particle optics (52 atoms, 72 k-points, 1 k-point for the optics, 100 empty bands, spin-polarised): 4.9 min on 16 vCPUs (AMD EPYC).", "Together these used 7.3 vCPU-hours."]}}